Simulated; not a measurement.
{"formula": "YSc2Zr3N6", "space_group": "C2/m", "property": "electric field gradients and quadrupole couplings", "method": {"name": "r²SCAN", "program": "dft", "known_error": "In our tests on 74 crystals, 83 quadrupole couplings of various elements lay typically 10% from the measured ones, and within 25% four times in five, though small ones can be far off."}, "notes": ["The gradients are for atoms at rest. Vzz is the tensor's principal value of largest size. A coupling is the size of eQVzz/h, for the isotope's tabulated quadrupole moment Q (Stone, IAEA, INDC(NDS)-0833, 2021). A site's number counts its element's sites in the structure's order."], "caution": "Some of these results are doubtful; see the notes after them.", "values": {"sites": {"Y": {"Vzz_1e21_V_per_m2": -0.35, "asymmetry": 0.51}, "Sc": {"Vzz_1e21_V_per_m2": 0.16, "asymmetry": 1.0, "isotope": "45Sc", "quadrupole_coupling_size_MHz": 0.875, "highest_NQR_line_MHz": 0.167}, "Zr1": {"Vzz_1e21_V_per_m2": -5.09, "asymmetry": 0.25, "isotope": "91Zr", "quadrupole_coupling_size_MHz": 21.7, "highest_NQR_line_MHz": 6.42}, "Zr2": {"Vzz_1e21_V_per_m2": 2.55, "asymmetry": 0.24, "isotope": "91Zr", "quadrupole_coupling_size_MHz": 10.9, "highest_NQR_line_MHz": 3.23}, "N1": {"Vzz_1e21_V_per_m2": -0.97, "asymmetry": 0.3, "isotope": "14N", "quadrupole_coupling_size_MHz": 0.48, "highest_NQR_line_MHz": 0.396}, "N2": {"Vzz_1e21_V_per_m2": -0.98, "asymmetry": 0.15, "isotope": "14N", "quadrupole_coupling_size_MHz": 0.482, "highest_NQR_line_MHz": 0.379}}}, "structure": {"cell": {"a": 5.637, "b": 9.762, "c": 5.65, "beta": 109.46}, "sites": [["Y", "2a", 0, 0, 0], ["Sc", "4g", 0, 0.3333, 0], ["Zr", "2d", 0, 0.5, 0.5], ["Zr", "4h", 0, 0.1679, 0.5], ["N", "4i", 0.2574, 0, 0.7443], ["N", "8j", 0.2431, 0.3286, 0.7433]], "relaxed_in": "r²SCAN", "starting_structure": "a calculated one from the Alexandria database"}, "ground_state": {"method": "r²SCAN", "program": "dft", "energy_above_hull_meV_per_atom": 26, "magnetic_order": "none"}, "notes_on_the_results": {"notes": ["At Y, Zr1, Zr2, N1 and N2, a coarser mesh of k-points may change the gradient by up to a quarter, or by 0.04 × 10²¹ V/m² where it is small.", "Where the asymmetry is near 1, Vzz's sign and axis say little."]}, "run_times": {"this_property": ["r²SCAN single point with electric field gradients, 2 runs (12 atoms): 11 s (600 k-points) and 16 s (1,452 k-points) on 16 vCPUs (AMD EPYC)."]}}